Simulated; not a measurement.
{"series": "β-Hydride elimination from NEt2 in M(NMe2)3(NEt2), in the gas", "what_changes": "the central atom, M", "about": "These values are gathered from the members' own records, and the series may have further members that aren't given here. A pair of members is compared in the methods that have both. The methods disagree on it if two put it in opposite orders, each by more than any stated margin, and it's otherwise too close to tell if one is within that margin. Signs are counted likewise. A percentage is null where the mean size is within the margin. Agreement between methods doesn't show that they're right.", "quantities": [{"quantity": "the reaction's enthalpy at 298 K, in kJ/mol", "methods_and_checks": ["Single points, in Gaussian bases, on PBE0-D3(BJ) structures, with shared vibrational and spin–orbit terms. CCSD(T) is in a triple-zeta basis, with MP2's correction to quadruple zeta. A member may never have been made. The check that follows covers only the members that are marked as within it. On 16 measured enthalpies of reductive elimination (of H2, CH4, SiH4 or a halogen, mostly from groups 13 and 14), ωB97M-V is off by a mean of 11 kJ/mol (3.7%), and passes the marks that were set beforehand."], "members": [{"member": "Ti(NMe2)3(NEt2)", "ωB97M-V": 162.9, "PBE0-D3(BJ)": 177.1, "r²SCAN-D4": 171.2, "ωB97M(2)": 170.0, "CCSD(T)": 173.7}, {"member": "Zr(NMe2)3(NEt2)", "ωB97M-V": 169.5, "PBE0-D3(BJ)": 179.2, "r²SCAN-D4": 172.1, "ωB97M(2)": 172.4, "CCSD(T)": 173.1}, {"member": "Hf(NMe2)3(NEt2)", "ωB97M-V": 170.2, "PBE0-D3(BJ)": 177.9, "r²SCAN-D4": 171.0, "ωB97M(2)": 174.6, "CCSD(T)": 175.7}, {"member": "Si(NMe2)3(NEt2)", "ωB97M-V": 146.9, "PBE0-D3(BJ)": 148.0, "r²SCAN-D4": 139.7, "ωB97M(2)": 142.4, "CCSD(T)": 142.1}], "agreement": {"margin": 4.0, "all methods": {"on_each_member's_sign": {"agree": 4, "disagree": 0}, "on_each_pair's_order": {"agree": 3, "disagree": 0, "too_close_to_tell": 3}}, "PBE0-D3(BJ) against ωB97M-V": {"on_each_member's_sign": {"agree": 4, "disagree": 0}, "on_each_pair's_order": {"agree": 3, "disagree": 0, "too_close_to_tell": 3}, "mean_difference": 8.17, "mean_absolute_difference_as_percent_of_the_mean_size": 5.0, "mean_absolute_difference_in_changes_between_members_as_percent_of_their_mean_size": 54.0}, "r²SCAN-D4 against ωB97M-V": {"on_each_member's_sign": {"agree": 4, "disagree": 0}, "on_each_pair's_order": {"agree": 3, "disagree": 0, "too_close_to_tell": 3}, "mean_difference": 1.12, "mean_absolute_difference_as_percent_of_the_mean_size": 2.9, "mean_absolute_difference_in_changes_between_members_as_percent_of_their_mean_size": 63.1}, "ωB97M(2) against ωB97M-V": {"on_each_member's_sign": {"agree": 4, "disagree": 0}, "on_each_pair's_order": {"agree": 4, "disagree": 0, "too_close_to_tell": 2}, "mean_difference": 2.48, "mean_absolute_difference_as_percent_of_the_mean_size": 2.9, "mean_absolute_difference_in_changes_between_members_as_percent_of_their_mean_size": 47.5}, "CCSD(T) against ωB97M-V": {"on_each_member's_sign": {"agree": 4, "disagree": 0}, "on_each_pair's_order": {"agree": 3, "disagree": 0, "too_close_to_tell": 3}, "mean_difference": 3.77, "mean_absolute_difference_as_percent_of_the_mean_size": 3.8, "mean_absolute_difference_in_changes_between_members_as_percent_of_their_mean_size": 63.7}}}, {"quantity": "the saddle point's enthalpy over the separate reactants at 298 K, in kJ/mol", "methods_and_checks": ["Single points, in Gaussian bases, on PBE0-D3(BJ) structures, with shared vibrational and spin–orbit terms. CCSD(T) is in a triple-zeta basis, with MP2's correction to quadruple zeta. A member may never have been made. The check that follows covers only the members that are marked as within it. A check on 9 measured activation energies (of β-hydride elimination from alkyls of B, Al and Ga, and of the decay of SiH4, Si2H6 and GeH4) missed its marks, as only 5 gave a saddle in PBE0. With ωB97M-V added for such saddles, 9 of the same cases give one, and ωB97M-V is off by a mean of 10 kJ/mol (6.3%), and most on Si2H6, whose saddle lies under its products. Its changes between like molecules are 83% off, and too few are clear for a verdict."], "members": [{"member": "Ti(NMe2)3(NEt2)", "ωB97M-V": 176.5, "PBE0-D3(BJ)": 186.3, "r²SCAN-D4": 178.3, "ωB97M(2)": 176.7, "CCSD(T)": 176.7}, {"member": "Zr(NMe2)3(NEt2)", "note": "In enthalpy the saddle lies below the separate products, so parting those takes more than this barrier.", "ωB97M-V": 147.8, "PBE0-D3(BJ)": 158.1, "r²SCAN-D4": 151.2, "ωB97M(2)": 152.5, "CCSD(T)": 152.6}, {"member": "Hf(NMe2)3(NEt2)", "note": "In enthalpy the saddle lies below the separate products, so parting those takes more than this barrier.", "ωB97M-V": 153.5, "PBE0-D3(BJ)": 162.4, "r²SCAN-D4": 153.7, "ωB97M(2)": 156.5, "CCSD(T)": 159.8}, {"member": "Si(NMe2)3(NEt2)", "ωB97M-V": 310.1, "PBE0-D3(BJ)": 299.4, "r²SCAN-D4": 286.5, "ωB97M(2)": 309.1, "CCSD(T)": 309.9}], "agreement": {"margin": 4.0, "all methods": {"on_each_member's_sign": {"agree": 4, "disagree": 0}, "on_each_pair's_order": {"agree": 5, "disagree": 0, "too_close_to_tell": 1}}, "PBE0-D3(BJ) against ωB97M-V": {"on_each_member's_sign": {"agree": 4, "disagree": 0}, "on_each_pair's_order": {"agree": 6, "disagree": 0}, "mean_difference": 4.57, "mean_absolute_difference_as_percent_of_the_mean_size": 5.0, "mean_absolute_difference_in_changes_between_members_as_percent_of_their_mean_size": 12.5}, "r²SCAN-D4 against ωB97M-V": {"on_each_member's_sign": {"agree": 4, "disagree": 0}, "on_each_pair's_order": {"agree": 5, "disagree": 0, "too_close_to_tell": 1}, "mean_difference": -4.55, "mean_absolute_difference_as_percent_of_the_mean_size": 3.7, "mean_absolute_difference_in_changes_between_members_as_percent_of_their_mean_size": 16.2}, "ωB97M(2) against ωB97M-V": {"on_each_member's_sign": {"agree": 4, "disagree": 0}, "on_each_pair's_order": {"agree": 5, "disagree": 0, "too_close_to_tell": 1}, "mean_difference": 1.72, "mean_absolute_difference_as_percent_of_the_mean_size": 1.1, "mean_absolute_difference_in_changes_between_members_as_percent_of_their_mean_size": 3.9}, "CCSD(T) against ωB97M-V": {"on_each_member's_sign": {"agree": 4, "disagree": 0}, "on_each_pair's_order": {"agree": 6, "disagree": 0}, "mean_difference": 2.77, "mean_absolute_difference_as_percent_of_the_mean_size": 1.5, "mean_absolute_difference_in_changes_between_members_as_percent_of_their_mean_size": 4.7}}}]}